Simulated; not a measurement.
{"formula": "Mg4Ag2Au3", "space_group": "C2/m", "property": "relaxed structure and formation energy", "method": {"name": "r²SCAN", "program": "dft", "known_error": "On alloys and other crystals with few anions or none in our tests, it missed measured formation enthalpies by 0.05 eV per atom and volumes by 1.5% on average. Its competing phases and elements may have used any of our builds. Put on one zero, their energies agreed within 0.13 meV per atom in nine of ten, but about one magnetic run in fifty ended in another state."}, "notes": ["A learned potential took the relaxation's first steps, and DFT finished it. No distortion of lower symmetry was looked for, except any that an order of spins or orbitals brings, so the crystal may be unstable against one.", "The values with spin–orbit coupling rest on a further run, with no atom moved. All the others leave it out.", "The hull is built from a list of measured and predicted phases of these elements, in the same method. Most of those were relaxed by a learned potential and then loosely by DFT, which in a few left the potential's cell as it was.", "In our tests the cohesive energies of 22 transition metals missed by 0.4 eV per atom on average, and a compound carries its elements' errors in proportion.", "The states at the Fermi level are averaged over about 0.1 eV.", "A label such as Mg1 counts that element's sites, in the structure's order.", "The formation energy is relative to hcp Mg, fcc Ag and fcc Au.", "Our list of phases has no other structure of this formula, so none was compared."], "structure": {"cell": {"a": 8.042, "b": 4.575, "c": 8.603, "beta": 91.23}, "sites": [["Mg", "4i", 0.0034, 0, 0.3283], ["Mg", "4i", 0.3346, 0, 0.1049], ["Ag", "4i", 0.3304, 0, 0.7692], ["Au", "2a", 0, 0, 0], ["Au", "4i", 0.3351, 0, 0.427]], "relaxed_in": "r²SCAN", "before_relaxation": {"source": "a calculated one from the Alexandria database", "space_group": "C2/m", "cell": {"a": 8.485, "b": 4.447, "c": 8.706, "beta": 96.49}, "sites": [["Mg", "4i", 0.015, 0, 0.3312], ["Mg", "4i", 0.3391, 0, 0.107], ["Ag", "4i", 0.32, 0, 0.7727], ["Au", "2a", 0, 0, 0], ["Au", "4i", 0.3398, 0, 0.4299]]}}, "values": {"formation_energy_eV_per_atom": -0.411, "energy_above_hull_meV_per_atom": 54, "cohesive_energy_eV_per_atom": 2.95, "band_gap_eV": 0.0, "states_at_fermi_level_per_eV_per_atom": 0.28, "unenhanced_sommerfeld_coefficient_mJ_per_K2_per_mol_of_atoms": 0.65, "density_g_per_cm3": 9.49, "volume_Å3_per_atom": 17.58, "magnetic_order": "none", "formation_energy_with_spin_orbit_eV_per_atom": -0.418, "band_gap_with_spin_orbit_eV": 0.0, "states_at_fermi_level_with_spin_orbit_per_eV_per_atom": 0.28, "dimensions_of_bonding": 3, "is_polar": false, "nearest_neighbours_Å": {"Mg–Au": 2.77, "Mg–Ag": 2.79}, "neighbours": {"Mg1": "6 Au (4 at 2.78 to 2.82 and 2 at 3.35 Å), 3 Ag (2 at 2.79 and 1 at 2.80 Å) and 4 Mg (1 at 2.96, 2 at 3.26 and 1 at 3.32 Å)", "Mg2": "4 Au (1 at 2.77, 2 at 2.80 and 1 at 2.82 Å), 4 Ag (2 at 2.87, 1 at 2.88 and 1 at 2.89 Å) and 6 Mg at 3.20 to 3.32 Å", "Ag": "7 Mg at 2.79 to 2.89 Å and 7 Au at 2.94 to 3.35 Å", "Au1": "8 Mg (4 at 2.80 and 4 at 2.82 Å) and 6 Ag (4 at 3.30 and 2 at 3.35 Å)", "Au2": "6 Mg (4 at 2.77 to 2.80 and 2 at 3.35 Å), 3 Au (1 at 2.91 and 2 at 2.96 Å) and 4 Ag (1 at 2.94, 2 at 3.12 and 1 at 3.21 Å)"}, "lowest_mixture_of_other_formulas": [{"formula": "Mg3AgAu2", "space_group": "P-3m1", "share_of_atoms": 0.467, "formation_energy_eV_per_atom": -0.493, "structure_is_from": "Alexandria"}, {"formula": "MgAu", "space_group": "Pm-3m", "share_of_atoms": 0.356, "formation_energy_eV_per_atom": -0.61, "structure_is_from": "the Materials Project"}, {"formula": "Mg3Ag13", "space_group": "P4mm", "share_of_atoms": 0.178, "formation_energy_eV_per_atom": -0.098, "structure_is_by_analogy": true}], "energy_above_that_mixture_meV_per_atom": 54}, "notes_on_the_results": {"notes": ["No lower state came from starting with parallel spins."]}, "run_times": {"relaxation_and_ground_state": ["The learned potential PET-MAD, first guess at the structure, which DFT may not use (9 atoms): 16 s on 4 vCPUs (AMD EPYC).", "r²SCAN single point, 4 runs (9 atoms): from 9 s (192 k-points, light settings) to 18 s (192 k-points, spin-polarised, light settings) on 4 vCPUs (AMD EPYC), summing to 53 s.", "r²SCAN relaxation, 3 runs (9 atoms): from 20 s (288 k-points, 10 steps) to 33 s (605 k-points, 10 steps) on 16 vCPUs (AMD EPYC), summing to 73 s.", "r²SCAN single point with band energies (9 atoms, 300 k-points, bands at 348 k-points): 13 s on 16 vCPUs (AMD EPYC).", "r²SCAN single point with density of states (9 atoms, 144 k-points, 1,152-point k-mesh for the density of states): 10 s on 16 vCPUs (AMD EPYC).", "r²SCAN+SOC single point with density of states (9 atoms, 144 k-points, 1,152-point k-mesh for the density of states): 39 s on 16 vCPUs (AMD EPYC).", "Together these used 41 vCPU-minutes."]}}